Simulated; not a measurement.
{"property": "capture of carriers at a defect's level", "host": "monoclinic HfO₂", "formula": "HfO2", "space_group": "P2_1/c", "defect": "Ca on a site of Hf next to Sc on a site of Hf", "symbol": "Ca_Hf–Sc_Hf", "level": "(0/-1)", "method": "Every value is calculated by DFT, and not measured, in our plane-wave PAW DFT code. Each is under its method's name: the screened hybrid HSE06; DD-r²SCAN, which is r²SCAN with a share of 1/ε∞ = 0.22 of unscreened exact exchange; the middle-range hybrid HISS; or plain r²SCAN, whose gap is too narrow. The cell has 144 sites, on r²SCAN's lattice, with one mean-value k-point and smooth cutoffs centred on 510 eV (HSE06 and HISS) and 540 eV (DD-r²SCAN and r²SCAN). Each charge's start came from a search of many sites, shapes and spins in r²SCAN and HSE06, on an earlier build. HSE06 relaxed those starts. To find two states that a downhill path joins, one charge's structure is then given the other charge and relaxed. Each method relaxed both states at those spins, and followed each along the line through the minima, with closed shells kept unpolarised. Lower electronic states were searched for at both minima's structures, and not at the other points. The points take a looser SCF tolerance than the default, which moved a test's energy by under 0.2 meV. Where the carrier leaves its orbital on the defect, the difference of the two curves is extended as a straight line. Levels have Kumagai and Oba's correction (Phys. Rev. B 89, 195205), and count from that method's own band edges. The ions beyond the cell are added, as a second vibration that a point charge displaces, to the relaxation energies, Huang–Rhys factors, light, barriers and cross-sections. Cross-sections follow Alkauskas, Yan and Van de Walle (Phys. Rev. B 90, 075202), on each method's anharmonic curves. All take HSE06's electron–phonon coupling with the bands within 26 meV of the edge, uncorrected for the cell's charge, and a point charge's Sommerfeld factor at HSE06's harmonic mean mass. That analysis is by our own code. There is no spin–orbit coupling, dispersion term, vibrational entropy or narrowing of the gap by vibrations.", "lab_check": {"result": "This kind missed most of the marks that were set before it was compared with measurements. Only its levels passed. The figures are HSE06's, mostly for Si, Ge and GaN, and no gate oxide or silicon nitride was checked.", "levels": "Passed in HSE06 and DD-r²SCAN, and missed in the other two. 55 of 57 were found, and missed by 0.13 eV on average (10% of the gap), and by up to 0.67. DD-r²SCAN's missed by 0.13, HISS's by 0.18 and r²SCAN's by 0.28. Differences within a host missed by 0.14 eV, which is 90% of their mean size, though those over 0.2 eV had the right sign in 93% of pairs. The only three in oxides (Ga₂O₃ and ZnO) were all about 0.4 eV too shallow (34 to 71% of their depth). HSE06's gaps of GaN and AlN are 8% too narrow, and the other hybrids' 5 to 16% too wide. Oxides' gaps may be further off.", "relaxation_energies": "Missed. 20 were too large by 0.17 eV on average (53% of the measured mean), as an offset and not a factor, and the other hybrids' were larger still. In GaN about 0.07 eV of that comes from how the measured ones are defined. Changes within a host were good to 28%, and those over 0.1 eV had the right sign in 96% of pairs. Ten phonon energies were 37% too low, largely as they leave out the ions beyond the cell.", "light": "Missed. All 16 energies were too low, by 0.45 eV on average (17%; DD-r²SCAN's missed by 12% and HISS's by 11%) and by up to 1.3 in ZnO, though changes over 0.2 eV within a host all had the right sign. Ten widths in GaN were within 11% on average, but their order was unreliable.", "cross_sections": "Missed badly. 30 of 44 got a value. The 16 that release under three times their relaxation energy were off by a median factor of 10, and by up to 10⁵. The other 14 were off by a median factor of about 6,000, and by up to 10¹⁰ or more, nearly all too low, as were all 7 at attractive centres.", "barriers": "Missed. The cross-sections' own had a value for only 11, which missed by 0.02 eV on average, or as much as their size. Of the 16 classical barriers on the curves, 8 were under 0.1 eV, and the rest were 0.12 to 2.3 eV. So a high barrier or a small cross-section here doesn't show that the real capture is slow."}, "known_error": "A random sample, of 69 levels of 25 defects, was repeated in HSE06 in a cell about twice as large, at one k-point. In gaps over 2 eV the levels moved by 0.3% of the gap on average, the relaxation energies by 1.5% of their mean and the barriers by 5% of theirs. In narrower gaps those were 1.3%, 7% and 27%, the last mostly in a few cases. Cross-sections typically moved under twofold, but at worst by over 10⁵ (in Ge). By the later, fuller set of those repeats, about one in nine distances between the minima, and one in seven Huang–Rhys factors, moved by 10% or more. Searching 26 crossings in all coordinates changed their barriers by about 20% of their mean, and lowered 5 by over 0.1 eV. In a small cell, VASP's HSE06 repeated 172 sums of the two relaxation energies to 0.3% of their mean in the wider gaps, and to 0.5% in the narrower. In one more it ended in another electronic state, and was 55% higher. A barrier that rests on an extended curve is rough. Searching 61 defects again, with three times the random moves, found a lower state at 7 of their 183 stable charges (4%).", "definitions": "Q is the mass-weighted distance along the straight line from the higher charge's minimum (x = 0) to the lower's (x = 1). A charge's relaxation energy is its energy at the other's structure above its own minimum. Its phonon energy is from the cell's curvature along Q about that minimum, and its Huang–Rhys factor counts the phonons in its relaxation. A barrier on the curves is the least classical energy at which the two states meet, with the carrier at its band's edge. Tunnelling or a crossing off the line can make a real activation energy far lower, and a repulsive centre's field adds to it. Marcus's is (released − λ)²/4λ, for the mean relaxation energy λ, where the two are within twofold. A capture is inverted if it releases more than the final charge's relaxation energy. Light's energies are vertical ones, between the level and that band's edge. They're given where they lie in the gap and both charges keep the carrier on the defect, and don't show that it glows. A width is at half height, for a Gaussian. It takes one vibration along the line for all those in the cell, and so is narrower than they would give wherever soft and stiff ones both take part. A cross-section is for direct capture by many phonons alone, into one final structure, and is the coefficient over √(3kT/m), with the density-of-states mass. It leaves out capture through excited or hydrogen-like states, other vibrations, Auger capture and light, so a real one can be far larger. The carrier is taken to be in its band, though many oxides trap holes by themselves. A host's atom between the sites, with an empty site beside it, has sometimes just swung aside by about 1 Å, with its bonds whole. A small v is a vacancy.", "notes_with_values_in_HSE06_unless_they_name_another_method": ["In this host HSE06 traps a hole with no defect, about 0.11 eV from its band's edge. So a defect binds one only by as much as its level is deeper than that.", "Some of these results are doubtful; see the notes after them."], "band_gap_eV": {"HSE06": 5.72, "DD-r²SCAN": 6.58, "HISS": 6.58, "r²SCAN": 4.59}, "level_above_valence_band_eV": {"HSE06": 0.76, "DD-r²SCAN": 1.26, "HISS": 1.33, "r²SCAN": 0.1}, "distance_between_the_minima_u½Å": {"HSE06": 3.21, "DD-r²SCAN": 3.29, "HISS": 3.33, "r²SCAN": 2.54}, "longest_move_of_an_atom_Å": {"HSE06": 0.17, "DD-r²SCAN": 0.17, "HISS": 0.17, "r²SCAN": 0.13}, "part_of_each_relaxation_energy_from_ions_beyond_the_cell_eV": 0.28, "states": [{"charge": 0, "net_spin_μB": 1, "structure_in_HSE06": "One O lies between the sites, with 1 O at 1.44 Å, 1 Sc at 2.13 Å, 1 Hf at 2.41 Å and 1 Ca at 2.45 Å. One Ca lies on a 7-fold site of Hf, with 7 O at 2.21 to 2.45 Å. One Sc lies on a 7-fold site of Hf, with 7 O at 2.07 to 2.24 Å. A 3-fold site of O is empty, 1.40 Å from the O, 2.03 Å from the Ca and 2.22 Å from the Sc.", "relaxation_is_a_rough_one_from_an_extended_curve_in": "HSE06, DD-r²SCAN and r²SCAN", "relaxation_energy_eV": {"HSE06": 1.05, "DD-r²SCAN": 1.27, "HISS": 1.41, "r²SCAN": 0.71}, "phonon_energy_meV": {"HSE06": 27, "DD-r²SCAN": 28, "HISS": 29, "r²SCAN": 19}, "Huang_Rhys_factor": {"HSE06": 31.0, "DD-r²SCAN": 38.0, "HISS": 42.0, "r²SCAN": 25.0}}, {"charge": -1, "net_spin_μB": 0, "structure_in_HSE06": "One O lies between the sites, with 1 O at 1.45 Å, 1 Sc at 2.13 Å, 1 Hf at 2.33 Å and 1 Ca at 2.48 Å. One Ca lies on a 7-fold site of Hf, with 7 O at 2.20 to 2.48 Å. One Sc lies on a 7-fold site of Hf, with 7 O at 2.07 to 2.24 Å. A 3-fold site of O is empty, 1.50 Å from the O, 2.01 Å from the Ca and 2.24 Å from the Sc.", "relaxation_energy_eV": {"HSE06": 1.33, "DD-r²SCAN": 1.41, "HISS": 1.49, "r²SCAN": 0.93}, "phonon_energy_meV": {"HSE06": 30, "DD-r²SCAN": 31, "HISS": 32, "r²SCAN": 30}, "Huang_Rhys_factor": {"HSE06": 38.0, "DD-r²SCAN": 40.0, "HISS": 42.0, "r²SCAN": 25.0}}], "electron_capture": {"reaction": "Ca_Hf–Sc_Hf(0) + e⁻ → Ca_Hf–Sc_Hf(-1)", "centre": "neutral", "energy_released_eV": {"HSE06": 4.96, "DD-r²SCAN": 5.32, "HISS": 5.25, "r²SCAN": 4.48}, "barrier_on_the_curves_eV": {"HSE06": "over 2.5", "DD-r²SCAN": "over 2.5", "HISS": "over 2.5", "r²SCAN": "over 2.5"}, "Marcus's_barrier_eV": {"HSE06": "over 2.5", "DD-r²SCAN": "over 2.5", "HISS": 2.48, "r²SCAN": "over 2.5"}, "emitted_light_eV": {"HSE06": 3.63, "DD-r²SCAN": 3.91, "HISS": 3.75, "r²SCAN": 3.55}, "its_width_at_0_K_eV": {"HSE06": 0.55, "DD-r²SCAN": 0.56, "HISS": 0.57, "r²SCAN": 0.53}, "doubts_on_the_cross_section": "In HSE06 the capture releases over three times its relaxation energy, where one vibration gives far too little, and other routes usually take over.", "direct_multiphonon_cross_section_at_300_K_cm²": {"HSE06": "under 1e-24", "DD-r²SCAN": "under 1e-24", "HISS": "under 1e-24", "r²SCAN": "under 1e-24"}, "in_HSE06": {"coupling_eV_per_u½Å": 0.011, "coupling_taken_at": "Ca_Hf–Sc_Hf(0)", "Sommerfeld_factor_at_300_K": 1.0}}, "hole_capture": {"reaction": "Ca_Hf–Sc_Hf(-1) + h⁺ → Ca_Hf–Sc_Hf(0)", "centre": "attractive", "energy_released_eV": {"HSE06": 0.76, "DD-r²SCAN": 1.26, "HISS": 1.33, "r²SCAN": 0.1}, "barrier_rests_on_an_extended_curve_in": "HSE06, DD-r²SCAN and r²SCAN", "barrier_on_the_curves_eV": {"HSE06": 0.03, "DD-r²SCAN": 0.0, "HISS": 0.0}, "Marcus's_barrier_eV": {"HSE06": 0.04, "DD-r²SCAN": 0.0, "HISS": 0.0, "r²SCAN": 0.16}, "absorbed_light_that_frees_the_carrier_eV": {"HSE06": 2.09, "DD-r²SCAN": 2.67, "HISS": 2.82, "r²SCAN": 1.03}, "doubts_on_the_cross_section": "A value over 1.4e-14 cm² passes what s-wave scattering allows at 300 K, so it only shows that the capture is very fast.", "direct_multiphonon_cross_section_at_300_K_cm²": {"HSE06": 4e-13, "DD-r²SCAN": 9.6e-13, "HISS": 9.2e-13, "r²SCAN": 3.9e-15}, "its_range_among_the_hybrids_in_decades": 0.4, "in_HSE06": {"coupling_eV_per_u½Å": 0.04, "coupling_taken_at": "Ca_Hf–Sc_Hf(0)", "Sommerfeld_factor_at_300_K": 15.0, "coefficient_at_300_K_cm³_per_s": 2.7e-06, "cross_section_cm²": {"150 K": 7.6e-13, "450 K": 2.7e-13}, "its_activation_energy_near_300_K_eV": -0.02}}, "agreement_between_methods": {"the_level_lies": {"in the gap's lower half": "HSE06, DD-r²SCAN, HISS and r²SCAN"}, "the_lower_barrier_on_the_curves_is": {"the hole's": "HSE06, DD-r²SCAN, HISS and r²SCAN"}, "the_electron's_capture_is": {"inverted": "HSE06, DD-r²SCAN, HISS and r²SCAN"}, "the_hole's_capture_is": {"not inverted": "HSE06, DD-r²SCAN, HISS and r²SCAN"}, "range_of_λ_among_the_hybrids_as_percent_of_its_mean": 20}, "atoms_in_HSE06": {"orbital_that_takes_the_carrier": "By Löwdin's projections at x = 0.5 and one k-point, which can make like atoms differ, it has 65% on O9 (mostly p) and 8% on O13 (mostly p), and 4% on the half of the atoms that is furthest from the defect.", "bonds_and_near_distances_that_change_most_Å_from_0_to_-1": ["Hf3–O9 2.204 → 2.046", "O9–Hf4 2.103 → 1.958", "O14–Hf4 2.086 → 2.196", "O15–Hf4 2.172 → 2.280", "Hf2–O1 2.413 → 2.327", "Hf3–O12 2.079 → 2.156"], "columns": "atom | place at x = 0, in Å from the defect's middle | move to x = 1, in Å | moments at x = 0 and 1, in μB | Bader charges likewise", "nearest_atoms": ["O1 | -0.34 0.28 0.76 | -0.03 -0.03 0.10 | 0.02 0.00 | -0.69 -0.70", "Ca1 | 1.71 1.09 -0.30 | -0.06 0.06 0.04 | 0.01 0.00 | 1.60 1.60", "Sc1 | -1.31 -1.52 0.14 | -0.01 -0.01 0.01 | 0.00 0.00 | 2.15 2.15", "O2 | -0.36 -0.60 1.91 | -0.06 -0.09 0.06 | 0.01 0.00 | -0.77 -0.78", "O3 | 0.55 -2.39 0.36 | 0.00 0.01 -0.01 | 0.00 0.00 | -1.37 -1.38", "O4 | -1.92 -2.87 -1.32 | 0.00 -0.01 0.00 | 0.00 0.00 | -1.40 -1.41", "O5 | -2.33 -2.92 1.31 | -0.01 -0.02 0.00 | 0.00 0.00 | -1.40 -1.40", "O6 | 2.45 -0.37 1.18 | -0.02 0.01 0.01 | 0.00 0.00 | -1.39 -1.40", "O7 | -2.15 -0.28 -1.49 | 0.01 -0.01 0.01 | 0.00 0.00 | -1.42 -1.43", "O8 | -2.85 -0.24 1.14 | -0.02 -0.01 -0.01 | 0.00 0.00 | -1.41 -1.41", "O9 | 0.41 2.80 0.40 | 0.07 0.08 0.01 | 0.79 0.00 | -0.82 -1.34", "O10 | 0.83 1.87 -2.24 | 0.01 -0.03 -0.04 | 0.01 0.00 | -1.36 -1.36", "O11 | 2.86 -0.42 -1.57 | -0.02 0.01 0.01 | 0.00 0.00 | -1.40 -1.40", "Hf1 | -0.85 0.89 -2.65 | 0.00 0.00 0.00 | 0.00 0.00 | 2.72 2.71", "Hf2 | -1.69 0.87 2.67 | 0.01 -0.01 0.00 | 0.00 0.00 | 2.77 2.77", "Hf3 | 1.26 3.43 2.33 | -0.04 -0.04 -0.08 | 0.01 0.00 | 2.77 2.76", "Hf4 | -1.36 3.90 0.11 | 0.15 -0.06 0.02 | 0.01 0.00 | 2.75 2.75", "O12 | 1.89 4.86 3.71 | -0.01 -0.01 -0.01 | 0.00 0.00 | -1.41 -1.41", "O13 | -0.02 5.24 -0.62 | -0.05 0.14 0.02 | 0.06 0.00 | -1.33 -1.36", "O14 | -2.85 5.00 1.08 | 0.03 -0.02 0.00 | 0.00 0.00 | -1.40 -1.41", "O15 | -2.39 4.89 -1.53 | 0.02 -0.02 -0.01 | 0.00 0.00 | -1.41 -1.42"]}, "curves_in_HSE06": {"columns": "x | Q in u½Å | the cell's energy in eV above its own minimum, of Ca_Hf–Sc_Hf(0) | of Ca_Hf–Sc_Hf(-1). Brackets mark a point that the curve leaves out, as one charge's electrons are changing their state there or before it, and a dash one that wasn't obtained.", "points": ["-1.65 | -5.31 | 2.601 | 6.685", "-1.21 | -3.90 | 1.401 | 4.767", "-0.80 | -2.57 | 0.602 | 3.219", "-0.40 | -1.27 | 0.146 | 1.988", "0.00 | 0.00 | 0.000 | 1.049", "0.25 | 0.80 | 0.057 | 0.602", "0.50 | 1.61 | 0.220 | 0.273", "0.75 | 2.41 | 0.455 | 0.070", "1.00 | 3.21 | (0.615) | 0.000", "1.36 | 4.36 | (0.771) | 0.150", "1.71 | 5.49 | (1.212) | 0.614", "2.06 | 6.61 | (1.985) | 1.415", "2.41 | 7.74 | (3.158) | 2.618"]}, "repeats": {"HSE06_in_96_sites_at_one_k_point": {"note": "A relaxation energy is a rough one, from an extended curve.", "level_above_valence_band_eV": 0.76, "distance_u½Å": 3.21, "relaxation_energies_eV": [1.19, 1.34], "barriers_eV": {"electron": "over 2.5", "hole": 0.04}}}, "host_crystal": {"primitive_cell_Å": ["5.1136 0.0000 -0.0068", "0.0000 5.1816 0.0000", "-0.8647 0.0000 5.2237"], "supercell_matrix": [[-1, 2, -1], [1, 2, 1], [2, -1, -1]], "nearest_image_Å": 12.4, "means_over_directions_in_r²SCAN": {"optical_permittivity": 4.55, "static_permittivity": 17.6, "mean_longitudinal_optical_phonon_meV": 83}, "masses_of_one_band_and_valley_in_HSE06": {"electron": {"density_of_states": 1.6, "harmonic_mean": 1.3}, "hole": {"density_of_states": 3.1, "harmonic_mean": 2.7}}}, "notes_on_the_results": {"notes_with_values_in_HSE06_unless_they_name_another_method": ["This Ca_Hf–Sc_Hf(0) lies 0.19 eV above the lowest that was found at that charge, and so is metastable. The level between the two charges' lowest states is at 0.94 eV from the valence band's edge."]}, "run_times": ["HSE06 relaxation and search for lower electronic states in our DFT code, 4 runs (144 atoms): 34 to 46 s each on one H100.", "HSE06 in our DFT code: both charges' relaxations, the points of both curves, and the searches for lower electronic states, 2 runs (96 to 144 atoms): 156 to 260 s each on one H100.", "HSE06 relaxation of the perfect supercell, and band edges in the primitive cell, in our DFT code, 2 runs (96 to 144 atoms): 12 to 19 s each on one H200.", "HSE06 electron–phonon couplings with the band edges in our DFT code (144 atoms): 139 s on one H100.", "DD-r²SCAN in our DFT code: both charges' relaxations, the points of both curves, and the searches for lower electronic states (144 atoms): 303 s on one H100.", "DD-r²SCAN relaxation of the perfect supercell, and band edges in the primitive cell, in our DFT code (144 atoms): 17 s on one H200.", "HISS in our DFT code: both charges' relaxations, the points of both curves, and the searches for lower electronic states (144 atoms): 346 s on one H100.", "HISS relaxation of the perfect supercell, and band edges in the primitive cell, in our DFT code (144 atoms): 49 s on one H200.", "r²SCAN in our DFT code: both charges' relaxations, the points of both curves, and the searches for lower electronic states (144 atoms): 1,726 s on 32 vCPUs (Intel Xeon Platinum 8488C).", "r²SCAN relaxation of the perfect supercell, and band edges in the primitive cell, in our DFT code (144 atoms): 20 s on 32 vCPUs (AMD EPYC)."]}